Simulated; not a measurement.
{"series": "Loss of NEtMe from MCp2(NEtMe) as a radical, in the gas", "what_changes": "the central atom, M", "about": "These values are gathered from the members' own records, and the series may have further members that aren't given here. A pair of members is compared in the methods that have both. The methods disagree on it if two put it in opposite orders, each by more than any stated margin, and it's otherwise too close to tell if one is within that margin. Signs are counted likewise. A percentage is null where the mean size is within the margin. Agreement between methods doesn't show that they're right.", "quantities": [{"quantity": "the reaction's enthalpy at 298 K, in kJ/mol", "methods_and_checks": ["Single points, in Gaussian bases, on PBE0-D3(BJ) structures, with shared vibrational and spin–orbit terms. CCSD(T) is in a triple-zeta basis, with MP2's correction to quadruple zeta. A member may never have been made. The check that follows covers only the members that are marked as within it. On 30 measured transition metals' bond enthalpies (nearly all to F, Cl or methyl, and none of them to Zr or Hf), ωB97M-V is off by a mean of 18 kJ/mol (4.8%), and passes the marks that were set beforehand."], "members": [{"member": "ScCp2(NEtMe)", "note": "ωB97M-V's reaction energy is 28 kJ/mol below CCSD(T)'s 351 (both electronic), so the main value is unsure.", "ωB97M-V": 306.0, "PBE0-D3(BJ)": 294.5, "r²SCAN-D4": 295.9, "ωB97M(2)": 327.9, "CCSD(T)": 334.4}, {"member": "YCp2(NEtMe)", "note": "The DFT code warned of YCp2 in CCSD(T) (large singles), so that method's value is less sure.", "ωB97M-V": 355.7, "PBE0-D3(BJ)": 333.9, "r²SCAN-D4": 328.1, "ωB97M(2)": 350.6, "CCSD(T)": 360.5}, {"member": "LaCp2(NEtMe)", "note": "CCSD(T) is unsure for LaCp2, whose T1 diagnostic is 0.070.", "ωB97M-V": 344.2, "PBE0-D3(BJ)": 319.4, "r²SCAN-D4": 312.5, "ωB97M(2)": 338.1, "CCSD(T)": 346.4}], "agreement": {"margin": 4.0, "all methods": {"on_each_member's_sign": {"agree": 3, "disagree": 0}, "on_each_pair's_order": {"agree": 3, "disagree": 0}}, "PBE0-D3(BJ) against ωB97M-V": {"on_each_member's_sign": {"agree": 3, "disagree": 0}, "on_each_pair's_order": {"agree": 3, "disagree": 0}, "mean_difference": -19.4, "mean_absolute_difference_as_percent_of_the_mean_size": 5.8, "mean_absolute_difference_in_changes_between_members_as_percent_of_their_mean_size": 26.8}, "r²SCAN-D4 against ωB97M-V": {"on_each_member's_sign": {"agree": 3, "disagree": 0}, "on_each_pair's_order": {"agree": 3, "disagree": 0}, "mean_difference": -23.1, "mean_absolute_difference_as_percent_of_the_mean_size": 6.9, "mean_absolute_difference_in_changes_between_members_as_percent_of_their_mean_size": 43.5}, "ωB97M(2) against ωB97M-V": {"on_each_member's_sign": {"agree": 3, "disagree": 0}, "on_each_pair's_order": {"agree": 3, "disagree": 0}, "mean_difference": 3.57, "mean_absolute_difference_as_percent_of_the_mean_size": 3.3, "mean_absolute_difference_in_changes_between_members_as_percent_of_their_mean_size": 56.3}, "CCSD(T) against ωB97M-V": {"on_each_member's_sign": {"agree": 3, "disagree": 0}, "on_each_pair's_order": {"agree": 3, "disagree": 0}, "mean_difference": 11.8, "mean_absolute_difference_as_percent_of_the_mean_size": 3.5, "mean_absolute_difference_in_changes_between_members_as_percent_of_their_mean_size": 52.7}}}, {"quantity": "the length of the bond that breaks, in Å", "methods_and_checks": ["Relaxed in PBE0-D3(BJ), in the DFT code. On 33 measured gas-phase bond lengths, PBE0-D3(BJ) is off by a mean of 0.009 Å (0.5%), and passes the marks that were set beforehand."], "members": [{"member": "ScCp2(NEtMe)", "PBE0-D3(BJ)": 2.041}, {"member": "YCp2(NEtMe)", "PBE0-D3(BJ)": 2.18}, {"member": "LaCp2(NEtMe)", "PBE0-D3(BJ)": 2.264}]}]}